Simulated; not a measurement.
{"formula": "C12H11CdCl2N5O3", "space_group": "P-1", "property": "vacancy", "of": {"defect": "N vacancy", "charge": 0}, "method": {"name": "r²SCAN+rVV10 supercell, relaxed in a fixed cell", "program": "dft", "known_error": "In 25 pure metals the vacancy's energy was 0.3 eV from the measured one on average and up to 1.1 eV off, and five vacancies other than O's in compounds with a gap were 0.2 to 1.1 eV too low; no alloy or metallic compound was checked, and of magnetic compounds only two oxides, whose O vacancies were 0.3 and 0.9 eV too high."}, "notes": ["Only the neutral defect was calculated, though in a crystal with a gap a charged one may cost less.", "An element's sites are numbered in the order in which the structure lists them.", "The remaining notes are on the crystal's structure and ground state.", "The gap in r²SCAN+rVV10 is typically 20 to 30% too narrow, by our tests."], "values": {"formation_energy_with_its_atom_put_in_its_element_eV": null, "element_as": null, "change_of_net_moment_muB": null}, "structure": {"cell": {"a": 7.153, "b": 9.149, "c": 11.325, "alpha": 82.58, "beta": 90.02, "gamma": 88.43}, "sites": [["Cd", "2i", 0.2498, 0.4171, 0.4957], ["C", "2i", 0.0755, -0.0003, 0.7284], ["C", "2i", 0.1076, 0.144, 0.6801], ["C", "2i", 0.1283, 0.8873, 0.6631], ["C", "2i", 0.2132, 0.9217, 0.5531], ["C", "2i", 0.2231, 0.5755, 0.076], ["C", "2i", 0.2272, 0.4652, 0.0018], ["C", "2i", 0.2421, 0.0693, 0.511], ["C", "2i", 0.3167, 0.5173, 0.8956], ["C", "2i", 0.3318, 0.8314, 0.0662], ["C", "2i", 0.3369, 0.1101, 0.3976], ["C", "2i", 0.367, 0.6598, 0.9068], ["C", "2i", 0.4713, 0.7624, 0.8233], ["O", "2i", 0.0862, 0.2894, 0.1288], ["O", "2i", 0.1642, 0.2381, 0.9527], ["O", "2i", 0.5039, 0.8901, 0.8353], ["N", "2i", 0.1548, 0.3224, 0.0296], ["N", "2i", 0.1873, 0.1776, 0.5743], ["N", "2i", 0.3072, 0.6928, 0.0175], ["N", "2i", 0.3727, 0.2472, 0.3692], ["N", "2i", 0.4676, 0.3042, 0.2734], ["H", "2i", 0.0103, 0.9755, 0.8147], ["H", "2i", 0.0692, 0.2366, 0.7268], ["H", "2i", 0.1026, 0.7737, 0.6969], ["H", "2i", 0.1651, 0.5759, 0.164], ["H", "2i", 0.2569, 0.836, 0.5002], ["H", "2i", 0.2589, 0.9215, 0.0109], ["H", "2i", 0.2756, 0.8182, 0.156], ["H", "2i", 0.3383, 0.4559, 0.8215], ["H", "2i", 0.3775, 0.0249, 0.3436], ["H", "2i", 0.4796, 0.8558, 0.0693], ["H", "2i", 0.4841, 0.4142, 0.2739], ["Cl", "2i", 0.0463, 0.5256, 0.648], ["Cl", "2i", 0.433, 0.6217, 0.3687]], "relaxed_in": "r²SCAN+rVV10", "starting_structure": "a measured one from the Crystallography Open Database"}, "ground_state": {"method": "r²SCAN+rVV10", "program": "dft", "energy_above_hull_meV_per_atom": 327, "magnetic_order": "none"}, "notes_on_the_results": {"notes": ["Its energy isn't settled. Of the 88 atoms over 5.1 Å away, it moves 4 by more than the 0.5 Å that is allowed. The largest such move is O's 0.69 Å, so the supercell may be too small for it, or the crystal unstable. In a supercell of 136 atoms that repeats every 11.5 Å, the calculation gave 0.26 eV for the vacancy on N4, against N₂ molecules. The cell's net moment changed by 1.00 μB. A lone vacancy's energy in this crystal may be very different, so nothing here counts as a value. A learned potential (PET-OMat) gave DFT its first guess.", "The remaining notes are on the crystal's structure and ground state.", "Its volume ends 6% smaller than in the measured structure from which it began. The calculation leaves out thermal and zero-point expansion."]}, "run_times": {"this_property": ["The learned potential PET-OMat, relaxations of a supercell with a vacancy (135 atoms, 5 defect positions): 9.9 min on 16 vCPUs (AMD EPYC).", "r²SCAN+rVV10 relaxation in a fixed cell, 9 runs (8 k-points): from 60 s (135 atoms, 9 steps) to 2.3 min (136 atoms, 11 steps) on 16 vCPUs, summing to 15 min.", "r²SCAN+rVV10 single point, 13 runs: from 16 s (68 atoms, 16 k-points) to 1.8 min (135 atoms, 8 k-points, spin-polarised) on 16 vCPUs, summing to 11 min.", "Together these used 9.5 vCPU-hours.", "Its runs, timed or not, include those on the perfect crystal, but not any shared ones behind its element's energy."]}}